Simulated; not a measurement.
{"formula": "Sr2Fe2O5", "space_group": "Ima2", "property": "surface energy and band edges", "of": {"face": "(1 0 1)", "terminations": ["half a plane of Fe, with SrO2 at 0.63 Å beneath it as cut", "half a plane of Fe, with Sr at 0.54 Å beneath it as cut"]}, "method": {"name": "r²SCAN+U (U = 2.5 eV on Fe) on a slab", "program": "dft"}, "notes": ["The cut leaves half of one plane on each side, and a face that ends in a whole plane can have very different values.", "The cut breaks 17.1 Sr–O (2.58 to 2.92 Å) and 8.5 Fe–O (1.90 to 2.18 Å) bonds per nm², for the two new faces together.", "The slab's two sides differ, so its energy and stress are their means, and any pair of numbers is in the order of the terminations.", "With a U, the d or f electrons at a face may have several states, and no other was sought.", "The slab is bare and stoichiometric. A learned potential (PET-OMat) chose its cut.", "The remaining notes are on the crystal's structure and ground state.", "In our tests on oxides, the gap in r²SCAN with a U missed measured ones by 0.5 eV on average, and was about as often too wide as too narrow.", "r²SCAN+U can choose the wrong magnetic order, or give one to a crystal that really has none."], "caution": "Some of these results are doubtful; see the notes after them.", "values": {"mean_surface_energy_J_per_m2": null, "ionisation_energy_eV": null, "electron_affinity_eV": null}, "structure": {"cell": {"a": 15.473, "b": 5.708, "c": 5.543}, "sites": [["Sr", "8c", 0.1087, 0.017, 0], ["Fe", "4a", 0, 0, 0.4953], ["Fe", "4b", 0.25, 0.5683, 0.0356], ["O", "4b", 0.25, 0.6408, 0.3698], ["O", "8c", 0.0086, 0.7474, 0.2468], ["O", "8c", 0.1397, 0.0514, 0.4808]], "relaxed_in": "r²SCAN+U (U = 2.5 eV on Fe)", "starting_structure": "a calculated one from the Materials Project", "slab": {"atoms": 108, "thickness_A": 15.7, "surface_cell": {"a": 5.71, "b": 16.44, "gamma": 90.0}}}, "ground_state": {"method": "r²SCAN+U", "program": "dft", "energy_above_hull_meV_per_atom": 0, "magnetic_order": "antiferromagnetic"}, "notes_on_the_results": {"notes": ["As cut, the slab has an electric field inside, from a polar cut or from charge that passes between its sides, and it wasn't relaxed. Another termination of this face needn't have one. Such a field tilts a slab's levels, and makes its energy depend on its thickness. So its figures are unreliable, and none is given as a value."], "on_the_method": {"known_error": "None applies, since it gives no value."}}, "run_times": {"this_property": ["The learned potential PET-OMat, first guess at the structure, which DFT may not use (36 atoms): 13 s on 4 vCPUs (AMD EPYC).", "The learned potential PET-OMat, screening and relaxations of candidate slabs, 5 runs: from 1.9 min (at most 96 atoms, 1 face) to 9.8 min (at most 200 atoms, 7 faces) on 16 vCPUs (AMD EPYC), summing to 19 min.", "r²SCAN+U single point, 22 runs (spin-polarised): from 27 s (36 atoms, 32 k-points) to 35 min (108 atoms, 40 k-points, cell with vacuum) on 16 vCPUs, summing to 2.9 h.", "r²SCAN+U single point, 2 runs (108 atoms, 40 k-points, spin-polarised, cell with vacuum): 25 to 34 min each on 32 vCPUs (AMD EPYC).", "r²SCAN+U relaxation in a fixed cell, 8 runs (spin-polarised, cell with vacuum): from 73 s (72 atoms, 3 k-points, 6 steps) to 30 min (108 atoms, 8 k-points, 11 steps) on 16 vCPUs (AMD EPYC), summing to 70 min.", "HSE06 single point with band energies (36 atoms, 18 k-points, bands at 3 k-points, spin-polarised): 85 s on 32 vCPUs (AMD EPYC).", "r²SCAN+U single point with band energies, 2 runs (spin-polarised): 22 s (36 atoms, 18 k-points, bands at 1 k-point) and 13 min (108 atoms, 8 k-points, bands at 22 k-points, cell with vacuum) on 16 vCPUs (AMD EPYC).", "HSE06 single point, 2 runs (72 atoms, spin-polarised, cell with vacuum): 5.7 min (3 k-points) and 26 min (8 k-points) on 16 vCPUs (AMD EPYC).", "HSE06 single point (36 atoms, 16 k-points, spin-polarised, cell with vacuum): 2.7 h on 16 vCPUs (AMD EPYC).", "Together these used 158 vCPU-hours.", "These runs were for 5 cuts of its faces together."]}}